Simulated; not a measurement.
{"formula": "La4Ir3", "space_group": "I-43d", "property": "Mössbauer parameters", "of": {"nucleus": "193Ir"}, "method": {"name": "r²SCAN", "program": "dft", "known_error": "These runs use's own PAW data, which differ from the ground state's."}, "notes": ["Spin–orbit coupling is left out, which can move the gradients at and beside Ir. In our tests it moved some heavy elements' by next to nothing, and Bi's in Bi₂Se₃ by over half."], "values": {"sites": {"Ir": {"isomer_shift_mm_per_s": 2.93, "quadrupole_splitting_mm_per_s": -3.64, "Vzz_1e21_V_per_m2": -23.6, "asymmetry": 0, "Vzz_axis": "along ⟨100⟩"}}}, "structure": {"cell": {"a": 8.986}, "sites": [["La", "16c", 0.0573, 0.0573, 0.0573], ["Ir", "12a", 0.375, 0, 0.25]], "relaxed_in": "r²SCAN", "starting_structure": "a guess, made by putting other elements into another crystal's structure, and relaxing or resizing it with learned potentials"}, "ground_state": {"method": "r²SCAN", "program": "dft", "energy_above_hull_meV_per_atom": 0, "magnetic_order": "none"}, "notes_on_the_results": {"notes": ["The parameters are for atoms at rest. Velocities are for the γ ray of 73 keV. The splitting has the sign of eQVzz, for the ground level's tabulated quadrupole moment Q of +751 mb (Stone, IAEA, INDC(NDS)-0833, 2021).", "By Löwdin's projections in the DFT code, Ir's d orbitals hold 8.19 electrons, and dxy + dx²−y² − (dxz + dyz)/2 − dz² is −0.06, with z along the axis of Vzz. These counts move charge from anions to cations, so they compare only between sites with like neighbours, and to about 0.03 electron. A positive imbalance makes Vzz more positive, but uneven p orbitals, which aren't counted, often outweigh it.", "The isomer shift is against Ir metal, from the density at the nucleus by a straight line that is fitted to the measured shifts of 7 sites. So few sites make the known error itself unsure, and five of them are complex ions, which we calculated in salts of our own choice."]}, "run_times": {"this_property": ["r²SCAN single point with electric field gradients (14 atoms, 8×8×8 k-mesh): 2.1 min on 4 vCPUs (Intel Xeon).", "r²SCAN single point with electric field gradients on a coarser k-mesh as a check (14 atoms, 7×7×7 k-mesh): 51 s on 4 vCPUs (Intel Xeon).", "r²SCAN single point (14 atoms, 7×7×7 k-mesh): 42 s on 4 vCPUs (AMD EPYC).", "Together these used 15 vCPU-minutes."]}}